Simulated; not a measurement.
{"material": "amorphous Hf₀.₉Al₀.₁O₁.₁₉N₀.₅₁ on Ga₂AsP", "family": "amorphous insulators on silicon, germanium and other cubic channels", "design": {"channel": "Ga2AsP", "host": "Hf", "guest": "Al", "share": 0.1, "nitrogen": 0.3}, "what": "one cell of amorphous Hf₀.₉Al₀.₁O₁.₁₉N₀.₅₁", "formula": "Al4Hf35N20O46", "method": "Quenched from the melt with the learned potential PET-MAD, which also gave the vibrations, and relaxed with its cell in r²SCAN (our DFT code). The gap with vibrations is from one snapshot, so its difference from the gap at rest is noisy. A gap is at Γ. It passes over one filled level for every 20 anions, and up to as many empty ones that are spread over fewer than ten atoms. The optical permittivity is from r²SCAN in VASP.", "check_against_measurements": {"summary": "This method failed its check, against internal photoemission from one group on 12 channels and photoemission from seven groups on silicon. Between channels, a change in the insulator's conduction edge over the channel's valence edge was 0.68 eV off (root mean square), where 0.5 was allowed and predicting no change gives 0.70. A change of insulator was 0.69 eV off for electrons, against 0.64, and 0.87 for holes, against 0.92. Without silica, both were about twice as far off as predicting no change. Against internal photoemission, the conduction edges of insulators other than silica lay 0.5 eV too low on silicon, on average, and 0.5 eV too high on germanium. Barriers for holes were 0.7 eV too high on average, and Al₂O₃'s and HfO₂'s on silicon 0.9 to 2.3 eV too high. Nine of the alloy channels weren't compared, SiGe among them. The channel's gap, which the barrier for electrons subtracts, is unchecked, as are the density, the permittivity and the bonds.", "properties": {}}, "caveats": ["By our own rule, a cell is partly crystallised if its cations' strongest Bragg peak is over half a perfect crystal's. Glassy ones have 0.15 to 0.4 of it, and some lie between.", "The hybrid's gaps of these glasses can miss those of real films by about 2 eV either way. Silica's is 9.9 eV against a measured 8.9 (Afanas'ev and Stesmans, 2000)."], "quench_ps": 13.8, "partly_crystallised": false, "density_g_cm3": 8.924, "optical_permittivity_zz": 5.03, "gap_ev": {"r2scan": 3.289, "hse06": 4.152, "dielectric_dependent_pbe0": 4.483, "dielectric_dependent_pbe0_with_vibrations": 4.319}, "cations": {"Al": {"anions_around": 4.25, "median_bond_angstrom": 1.807}, "Hf": {"anions_around": 6.171, "median_bond_angstrom": 2.138}}, "largest_force_left_ev_angstrom": 0.017, "structure_from_learned_potential": {"lattice_angstrom": [[11.101, 0.0, 0.0], [0.0, 11.101, 0.0], [0.0, 0.0, 11.101]], "sites_fractional": [["O", 0.6353, 0.7773, 0.0989], ["Al", 0.9717, 0.8889, 0.9484], ["Hf", 0.8402, 0.518, 0.9518], ["Hf", 0.6062, 0.1835, 0.1761], ["Hf", 0.0721, 0.5187, 0.5544], ["Hf", 0.0131, 0.1492, 0.8197], ["N", 0.2776, 0.0434, 0.4882], ["O", 0.3579, 0.7678, 0.3418], ["O", 0.8198, 0.8807, 0.0089], ["N", 0.4244, 0.545, 0.4631], ["O", 0.3683, 0.0952, 0.7496], ["O", 0.4949, 0.596, 0.2275], ["Hf", 0.8612, 0.0412, 0.1162], ["Hf", 0.7729, 0.0048, 0.6494], ["N", 0.0583, 0.2929, 0.9148], ["Hf", 0.1024, 0.6666, 0.9909], ["Al", 0.9113, 0.761, 0.7077], ["Hf", 0.7008, 0.1839, 0.8629], ["Al", 0.3671, 0.3111, 0.1621], ["Hf", 0.3761, 0.4514, 0.6087], ["O", 0.8863, 0.1152, 0.5318], ["O", 0.6755, 0.6299, 0.5486], ["O", 0.3095, 0.4167, 0.2655], ["N", 0.7284, 0.5693, 0.7954], ["N", 0.7794, 0.1289, 0.2777], ["Hf", 0.7994, 0.7205, 0.1669], ["Hf", 0.4273, 0.6829, 0.9474], ["O", 0.5355, 0.2694, 0.8608], ["O", 0.8465, 0.1354, 0.7641], ["Hf", 0.6049, 0.7092, 0.7188], ["N", 0.6752, 0.7116, 0.3263], ["O", 0.7562, 0.3008, 0.6326], ["Hf", 0.5223, 0.8032, 0.2393], ["O", 0.8648, 0.9007, 0.2315], ["O", 0.7585, 0.8135, 0.6752], ["Hf", 0.1097, 0.2174, 0.0765], ["O", 0.218, 0.8058, 0.5793], ["Hf", 0.5818, 0.4493, 0.8327], ["Hf", 0.7787, 0.4884, 0.6271], ["O", 0.2264, 0.0966, 0.983], ["O", 0.7912, 0.9207, 0.4615], ["O", 0.5679, 0.4203, 0.6517], ["N", 0.209, 0.3556, 0.5324], ["Hf", 0.2758, 0.1924, 0.6118], ["Hf", 0.1551, 0.3389, 0.3538], ["N", 0.4589, 0.819, 0.6366], ["N", 0.5633, 0.7939, 0.8734], ["O", 0.2593, 0.5788, 0.9395], ["O", 0.066, 0.3779, 0.1775], ["Hf", 0.6475, 0.0333, 0.3902], ["O", 0.2792, 0.9593, 0.2027], ["O", 0.4413, 0.186, 0.0915], ["N", 0.6367, 0.0918, 0.5603], ["O", 0.0451, 0.1972, 0.3971], ["O", 0.0274, 0.0913, 0.198], ["Hf", 0.3747, 0.1888, 0.9154], ["O", 0.556, 0.1886, 0.3541], ["Hf", 0.317, 0.5931, 0.3078], ["Hf", 0.604, 0.2716, 0.5278], ["O", 0.5806, 0.9842, 0.1857], ["O", 0.9084, 0.6683, 0.323], ["O", 0.95, 0.3972, 0.6171], ["Hf", 0.8841, 0.2931, 0.4794], ["N", 0.9501, 0.6313, 0.0845], ["N", 0.7192, 0.4095, 0.4391], ["N", 0.3099, 0.8131, 0.8562], ["O", 0.7467, 0.3639, 0.908], ["O", 0.2105, 0.5513, 0.6783], ["O", 0.1115, 0.8482, 0.0217], ["O", 0.2378, 0.212, 0.2325], ["Hf", 0.1864, 0.0497, 0.3159], ["Hf", 0.6315, 0.9309, 0.9938], ["Hf", 0.3116, 0.7125, 0.7081], ["Hf", 0.3725, 0.8792, 0.4838], ["O", 0.4276, 0.276, 0.5611], ["N", 0.9241, 0.6398, 0.5916], ["O", 0.0304, 0.5283, 0.8842], ["O", 0.2772, 0.329, 0.0184], ["N", 0.9823, 0.0531, 0.9664], ["N", 0.0687, 0.9347, 0.4039], ["O", 0.9774, 0.7619, 0.8522], ["O", 0.9895, 0.428, 0.3946], ["N", 0.4518, 0.5912, 0.7568], ["Hf", 0.4696, 0.9456, 0.7788], ["Hf", 0.5992, 0.5513, 0.3958], ["Al", 0.5813, 0.5037, 0.1226], ["Hf", 0.111, 0.9512, 0.5748], ["N", 0.7348, 0.5487, 0.0972], ["O", 0.5027, 0.5165, 0.985], ["O", 0.1244, 0.107, 0.6819], ["O", 0.4463, 0.0026, 0.9577], ["N", 0.7093, 0.1163, 0.0293], ["O", 0.1548, 0.5678, 0.3933], ["Hf", 0.9217, 0.0349, 0.3686], ["Hf", 0.1848, 0.4228, 0.8741], ["N", 0.6431, 0.0139, 0.8042], ["O", 0.5271, 0.9031, 0.3974], ["Hf", 0.0261, 0.5531, 0.238], ["O", 0.3963, 0.7862, 0.0922], ["Hf", 0.8077, 0.7374, 0.4569], ["Hf", 0.2823, 0.9237, 0.0282], ["O", 0.2975, 0.318, 0.7738], ["O", 0.5399, 0.3614, 0.1782], ["O", 0.1777, 0.6249, 0.1674], ["O", 0.9605, 0.9113, 0.6677]]}, "structure_after_r2scan": {"lattice_angstrom": [[11.028, 0.04, -0.069], [0.04, 11.139, -0.079], [-0.069, -0.079, 11.167]], "sites_fractional": [["O", 0.631, 0.7724, 0.0983], ["Al", 0.9704, 0.8894, 0.9485], ["Hf", 0.8425, 0.5157, 0.9517], ["Hf", 0.6078, 0.188, 0.1779], ["Hf", 0.0712, 0.5207, 0.5508], ["Hf", 0.0137, 0.1466, 0.8228], ["N", 0.2782, 0.0443, 0.4904], ["O", 0.3569, 0.7641, 0.3424], ["O", 0.8191, 0.8799, 0.011], ["N", 0.4255, 0.5414, 0.4607], ["O", 0.3695, 0.0971, 0.7506], ["O", 0.4936, 0.5948, 0.2257], ["Hf", 0.86, 0.0398, 0.1189], ["Hf", 0.7744, 0.0077, 0.6493], ["N", 0.0548, 0.2906, 0.9197], ["Hf", 0.1031, 0.6678, 0.9932], ["Al", 0.9119, 0.7625, 0.7074], ["Hf", 0.7007, 0.1817, 0.8688], ["Al", 0.3661, 0.3077, 0.1632], ["Hf", 0.3756, 0.4537, 0.6054], ["O", 0.8974, 0.1125, 0.534], ["O", 0.6766, 0.6291, 0.5465], ["O", 0.3116, 0.4134, 0.2667], ["N", 0.731, 0.5679, 0.7955], ["N", 0.7801, 0.1318, 0.28], ["Hf", 0.7977, 0.7194, 0.1686], ["Hf", 0.43, 0.6839, 0.9469], ["O", 0.5349, 0.2703, 0.8643], ["O", 0.8456, 0.1396, 0.7645], ["Hf", 0.6053, 0.7094, 0.7177], ["N", 0.673, 0.7155, 0.3276], ["O", 0.7621, 0.3016, 0.6228], ["Hf", 0.5188, 0.8045, 0.2401], ["O", 0.8626, 0.9011, 0.2333], ["O", 0.7584, 0.8144, 0.671], ["Hf", 0.1064, 0.2136, 0.0789], ["O", 0.2159, 0.8105, 0.5816], ["Hf", 0.5834, 0.4487, 0.8308], ["Hf", 0.7803, 0.4887, 0.625], ["O", 0.225, 0.0969, 0.9802], ["O", 0.7909, 0.9235, 0.4607], ["O", 0.573, 0.4207, 0.6517], ["N", 0.2112, 0.3562, 0.5312], ["Hf", 0.2746, 0.1939, 0.6131], ["Hf", 0.1558, 0.3401, 0.3538], ["N", 0.4578, 0.8188, 0.6368], ["N", 0.5647, 0.796, 0.8716], ["O", 0.26, 0.5791, 0.9384], ["O", 0.0627, 0.3756, 0.1766], ["Hf", 0.6451, 0.0332, 0.3875], ["O", 0.2823, 0.9622, 0.2027], ["O", 0.4411, 0.1832, 0.0937], ["N", 0.6417, 0.0959, 0.556], ["O", 0.0489, 0.1969, 0.3959], ["O", 0.0261, 0.0909, 0.1987], ["Hf", 0.3752, 0.1883, 0.9163], ["O", 0.5518, 0.188, 0.3529], ["Hf", 0.3155, 0.5909, 0.3035], ["Hf", 0.6028, 0.2734, 0.5243], ["O", 0.5812, 0.9804, 0.1861], ["O", 0.9071, 0.6673, 0.3244], ["O", 0.9533, 0.3995, 0.6136], ["Hf", 0.8858, 0.2905, 0.4772], ["N", 0.9497, 0.6341, 0.0851], ["N", 0.7166, 0.4096, 0.4344], ["N", 0.3085, 0.8129, 0.8578], ["O", 0.7483, 0.3632, 0.9076], ["O", 0.212, 0.5569, 0.669], ["O", 0.1109, 0.8494, 0.0231], ["O", 0.2375, 0.2113, 0.2313], ["Hf", 0.1889, 0.0512, 0.3172], ["Hf", 0.6303, 0.927, 0.9975], ["Hf", 0.3099, 0.7144, 0.7086], ["Hf", 0.3689, 0.8765, 0.4841], ["O", 0.4287, 0.2759, 0.5691], ["N", 0.9247, 0.6406, 0.591], ["O", 0.0288, 0.5265, 0.8895], ["O", 0.2775, 0.3287, 0.0217], ["N", 0.9788, 0.0536, 0.9682], ["N", 0.0725, 0.9347, 0.4012], ["O", 0.9763, 0.7619, 0.8528], ["O", 0.9872, 0.4253, 0.393], ["N", 0.4527, 0.5919, 0.757], ["Hf", 0.4708, 0.9479, 0.7782], ["Hf", 0.5995, 0.5516, 0.394], ["Al", 0.5827, 0.5036, 0.1215], ["Hf", 0.1092, 0.9557, 0.5739], ["N", 0.7387, 0.5456, 0.101], ["O", 0.5075, 0.5193, 0.9827], ["O", 0.1259, 0.1077, 0.6845], ["O", 0.4463, 0.003, 0.956], ["N", 0.7062, 0.1144, 0.0328], ["O", 0.1545, 0.5609, 0.3886], ["Hf", 0.9227, 0.0331, 0.369], ["Hf", 0.1844, 0.4188, 0.8835], ["N", 0.644, 0.0152, 0.8018], ["O", 0.5206, 0.9075, 0.3974], ["Hf", 0.0228, 0.5508, 0.236], ["O", 0.3938, 0.787, 0.0909], ["Hf", 0.8064, 0.74, 0.4577], ["Hf", 0.2822, 0.9254, 0.0273], ["O", 0.2913, 0.3175, 0.7782], ["O", 0.5407, 0.3623, 0.1752], ["O", 0.1771, 0.6203, 0.1661], ["O", 0.9623, 0.911, 0.6693]]}, "run_times": ["r²SCAN and HSE06 on the channel's crystal in our DFT code (8 atoms): 49 s on 16 vCPUs (AMD EPYC).", "melt, quench and vibrations of the glass with PET-MAD, 6 runs (105 atoms): 884 to 3,028 s each on 4 vCPUs (AMD EPYC, Intel Xeon).", "r²SCAN relaxation of the glass in our DFT code, 6 runs (105 atoms): 165 to 512 s each on 16 vCPUs (AMD EPYC, Intel Xeon).", "levels of the glass in our DFT code, once with HSE06 and twice with dielectric-dependent PBE0, 6 runs (105 atoms): 536 to 952 s each on 16 vCPUs (AMD EPYC, Intel Xeon).", "melt and quench of the insulator on the channel with PET-MAD, 10 runs (225 atoms): 1,006 to 1,425 s each on 16 vCPUs (AMD EPYC, Intel Xeon).", "r²SCAN relaxation of the stack in our DFT code, 10 runs (225 atoms): 273 to 801 s each on 16 vCPUs (AMD EPYC, Intel Xeon)."]}